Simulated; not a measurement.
{"material": "AuGa₂ on InAlAs₂(110)", "family": "semiconductors under one contact", "design": {"semiconductor": "InAlAs2", "face": "(110)", "contact": "AuGa2"}, "name": "AuGa₂ on InAlAs₂(110)", "semiconductor": "InAlAs2", "semiconductor_face": "(110)", "contact": "AuGa2", "contact_structure": "fluorite type", "contact_space_group": "Fm-3m", "spin": "none, so any magnetic order is left out", "terminating_element": null, "segregated_element": null, "method": "Periodic cells of alternating semiconductor and contact, each with two interfaces and its own orientation of the contact, which takes the strain. The learned potential PET-MAD chose each cell's endings and arrangement. Our DFT code then relaxed all but the semiconductor's middle in r²SCAN (PAW, 480 eV). A barrier joins r²SCAN's Fermi level to the bulk's HSE06 band edges through the electrostatic potential in that middle, with spin–orbit coupling in the valence edge. It and the interface energy are means of the cell's two interfaces. The interface energy is against the bulk semiconductor and the strained contact, whose strain energy is the learned potential's, at the chemical potentials given, which are in the middle of any range that is left free, and against the pure element for any added atoms. That with no reservoir has each cell at the potentials that favour it least, of those that the two crystals allow with the difference between the two mixed elements held as given. A relaxation has settled once its forces are under 0.12 eV/Å and the next step promises under 0.03 eV, or once they are under 0.35 eV/Å and two steps have gained under 0.03 eV.", "check_against_measurements": {"summary": "The calculated electron barriers were compared with 84 published values, for cleanly laid metals and a few silicides on 16 semiconductors, and their difference between two semiconductors under one contact was 0.42 eV off (root mean square), or 0.38 eV without two partly finished cases. Diamond, SiC, GaN and ZnO were then set aside, as their barriers had been 0.6 to 1.2 eV off in separate checks of changing the contact, and on the other eleven it was 0.30 eV off, against 0.58 eV for predicting none, with barriers that were 0.16 eV too low on average, and nearly 0.4 eV on ZnS, ZnTe and CdTe. The difference between two contacts on one III–V crystal was worse than predicting none, and so was that between two nitrides or other such compounds on Si or Ge. On Ge, counting a later comparison, six of the seven contacts that were calculated under 0.35 eV measure 0.49 to 0.60. The ordered alloys, InAs, GaSb, AlSb, AlP, BP, BAs, BeTe, CdSe, the polar faces of CdS, compound contacts on any of these but Si and Ge, hole barriers, interface energies and the effect of changing the face are unchecked.", "properties": {"electron barrier": {"bar": "missed, with an error in a change of 0.42 eV, against a bar of 0.40 and 1.50 for predicting no change, once two partly finished cases are counted", "least_change_taken_as_resolved": "0.45 eV"}}, "failed": {"a barrier's change between two contacts on one III–V crystal": "an error in a change of 0.22 eV, against a bar of 0.40 and 0.17 for predicting no change", "a barrier's change between two nitrides or other such compounds on Si or Ge": "an error in a change of 0.36 eV, against a bar of 0.40 and 0.26 for predicting no change"}}, "notes": ["arsenic's chemical potential is against its layers as r²SCAN relaxed them, which lie much further apart than in grey arsenic", "every interface is clean and at 0 K; the search lets the outer 3 to 4 Å of each crystal mix, which for a reactive metal can take up most or all of the contact, as that may be only 11 Å thick", "the search is short and can miss the lowest arrangement, and the barriers have no image lowering or band bending", "the k-mesh is shifted to leave out the zone's centre, so states at a band's very edge aren't sampled; a negative barrier means that the Fermi level lies in the band, and its size is rough", "VASP supplied the band edges' small steps from the k-mesh to the true extrema, and the spin–orbit shift", "the two mixed elements' chemical potentials differ as the energies of formation of InAs and AlAs do, or as nearly as the contact allows", "InAlAs₂ is an ordered crystal, which stands for the alloy with equal parts"], "electron_barrier_eV": 0.66, "hole_barrier_eV": 0.7, "hse06_band_gap_eV": 1.36, "interface_energy_J_per_m2": 0.68, "interface_energy_with_no_reservoir_J_per_m2": 0.74, "values_are": "means over the cells", "cells_without_a_result": 0, "barrier_standard_error_eV": 0.08, "barrier_standard_error_is": "from the 0.14 eV by which such a contact's cells usually scatter", "chemical_potentials_against_the_elements_eV": {"In": -0.37, "Al": -0.85, "As": -0.37, "Au": -0.34, "Ga": -0.17}, "cells": [{"contact_face": "(110)", "contact_strains_percent": [-3.2, -3.6], "area_angstrom2": 49.0, "formula": "Al12As26Au12Ga24In14", "electron_barrier_eV": 0.61, "hole_barrier_eV": 0.75, "interface_energy_J_per_m2": 0.49, "k_mesh": [4, 4, 1], "largest_force_eV_per_angstrom": 0.046, "relaxation_settled": true, "thickest_mixed_layer_angstrom": 0.0, "contact_atoms": 36, "contact_atoms_over_3.6_angstrom_from_the_semiconductors": 24, "structure_from_the_learned_potential": {"lattice_angstrom": [[4.156, 5.901, 0.0], [-4.156, 5.901, 0.0], [2.065, -2.958, 40.802]], "species": ["Ga", "Ga", "Ga", "Ga", "Au", "Au", "Ga", "Ga", "Au", "Au", "Ga", "Ga", "In", "In", "As", "As", "Al", "Al", "As", "As", "As", "As", "In", "In", "Al", "Al", "As", "As", "As", "As", "In", "In", "Al", "As", "Al", "As", "As", "As", "In", "In", "Al", "As", "Al", "As", "As", "As", "In", "In", "Al", "As", "Al", "As", "As", "As", "In", "In", "Al", "Al", "As", "As", "As", "As", "In", "In", "Ga", "Ga", "Au", "Au", "Ga", "Ga", "Au", "Au", "Ga", "Ga", "Ga", "Ga", "Ga", "Ga", "Au", "Au", "Ga", "Ga", "Ga", "Ga", "Au", "Au", "Ga", "Ga"], "cartesian_positions_angstrom": [[-2.063, 8.815, -18.182], [2.092, 8.814, -18.182], [-2.064, 6.005, -18.074], [2.092, 6.005, -18.074], [0.016, 4.487, -18.0], [0.016, 10.388, -18.0], [0.012, 2.912, -15.998], [0.012, 8.813, -15.997], [-2.063, 7.369, -15.886], [2.092, 7.369, -15.886], [0.015, 11.752, -15.653], [0.015, 5.85, -15.653], [2.092, 8.812, -13.556], [-2.064, 8.812, -13.556], [0.015, 4.56, -13.49], [0.015, 10.461, -13.49], [0.009, 5.907, -11.406], [0.009, 11.808, -11.406], [2.087, 7.248, -11.45], [-2.068, 7.248, -11.45], [0.008, 4.549, -9.345], [0.008, 10.45, -9.345], [2.085, 8.85, -9.353], [-2.071, 8.85, -9.353], [0.003, 11.802, -7.262], [0.003, 5.901, -7.262], [2.081, 7.246, -7.28], [-2.074, 7.246, -7.28], [0.0, 10.455, -5.194], [0.0, 4.554, -5.194], [2.078, 2.951, -5.194], [2.078, 8.852, -5.194], [4.156, 5.901, -3.117], [-2.078, 7.249, -3.117], [0.0, 5.901, -3.117], [2.078, 7.249, -3.117], [0.0, 10.455, -1.039], [0.0, 4.554, -1.039], [2.078, 2.951, -1.039], [2.078, 8.852, -1.039], [4.156, 5.901, 1.039], [-2.078, 7.249, 1.039], [0.0, 5.901, 1.039], [2.078, 7.249, 1.039], [0.0, 10.455, 3.117], [0.0, 4.554, 3.117], [2.078, 2.951, 3.117], [2.078, 8.852, 3.117], [4.156, 5.901, 5.194], [-2.078, 7.249, 5.194], [0.0, 5.901, 5.194], [2.078, 7.249, 5.194], [-0.003, 4.545, 7.271], [-0.003, 10.446, 7.271], [2.073, 8.846, 7.275], [-2.082, 8.846, 7.275], [-0.007, 5.901, 9.33], [-0.007, 11.803, 9.33], [-2.084, 7.242, 9.371], [2.071, 7.242, 9.371], [-0.011, 10.453, 11.412], [-0.011, 4.551, 11.412], [-2.09, 8.804, 11.479], [2.066, 8.804, 11.479], [-0.006, 5.849, 13.569], [-0.006, 11.75, 13.569], [-2.084, 7.368, 13.81], [2.072, 7.368, 13.81], [-0.007, 8.814, 13.921], [-0.008, 2.912, 13.921], [-0.009, 10.387, 15.926], [-0.009, 4.486, 15.926], [-2.088, 6.004, 15.998], [2.068, 6.004, 15.998], [-2.086, 8.812, 16.106], [2.07, 8.812, 16.106], [-0.006, 11.752, 18.196], [-0.006, 5.851, 18.196], [-2.083, 7.387, 18.304], [2.073, 7.386, 18.304], [-0.006, 3.04, 18.206], [-0.006, 8.941, 18.206], [-2.081, 8.8, 20.533], [2.075, 8.799, 20.533], [-0.003, 10.335, 20.424], [-0.003, 4.434, 20.424], [2.074, 5.987, 20.52], [-2.081, 5.987, 20.52]]}, "structure_relaxed_in_r2scan": {"lattice_angstrom": [[4.156, 5.901, 0.0], [-4.156, 5.901, 0.0], [2.058, -2.939, 40.923]], "species": ["Ga", "Ga", "Ga", "Ga", "Au", "Au", "Ga", "Ga", "Au", "Au", "Ga", "Ga", "In", "In", "As", "As", "Al", "Al", "As", "As", "As", "As", "In", "In", "Al", "Al", "As", "As", "As", "As", "In", "In", "Al", "As", "Al", "As", "As", "As", "In", "In", "Al", "As", "Al", "As", "As", "As", "In", "In", "Al", "As", "Al", "As", "As", "As", "In", "In", "Al", "Al", "As", "As", "As", "As", "In", "In", "Ga", "Ga", "Au", "Au", "Ga", "Ga", "Au", "Au", "Ga", "Ga", "Ga", "Ga", "Ga", "Ga", "Au", "Au", "Ga", "Ga", "Ga", "Ga", "Au", "Au", "Ga", "Ga"], "cartesian_positions_angstrom": [[-2.064, 8.784, -18.225], [2.092, 8.784, -18.225], [-2.064, 6.013, -18.124], [2.092, 6.012, -18.124], [0.014, 4.477, -18.055], [0.014, 10.378, -18.055], [0.012, 2.913, -16.028], [0.012, 8.814, -16.028], [-2.066, 7.354, -15.886], [2.09, 7.354, -15.886], [0.012, 11.72, -15.634], [0.012, 5.819, -15.634], [2.088, 8.816, -13.558], [-2.067, 8.816, -13.558], [0.01, 4.569, -13.441], [0.011, 10.47, -13.441], [0.008, 5.921, -11.38], [0.008, 11.822, -11.38], [2.086, 7.255, -11.435], [-2.07, 7.255, -11.435], [0.006, 4.56, -9.326], [0.006, 10.461, -9.326], [2.084, 8.858, -9.361], [-2.072, 8.858, -9.361], [0.003, 11.81, -7.261], [0.003, 5.909, -7.261], [2.081, 7.258, -7.276], [-2.074, 7.258, -7.276], [0.0, 10.455, -5.194], [0.0, 4.554, -5.194], [2.078, 2.951, -5.194], [2.078, 8.852, -5.194], [4.156, 5.901, -3.117], [-2.078, 7.249, -3.117], [0.0, 5.901, -3.117], [2.078, 7.249, -3.117], [0.0, 10.455, -1.039], [0.0, 4.554, -1.039], [2.078, 2.951, -1.039], [2.078, 8.852, -1.039], [4.156, 5.901, 1.039], [-2.078, 7.249, 1.039], [0.0, 5.901, 1.039], [2.078, 7.249, 1.039], [0.0, 10.455, 3.117], [0.0, 4.554, 3.117], [2.078, 2.951, 3.117], [2.078, 8.852, 3.117], [4.156, 5.901, 5.194], [-2.078, 7.249, 5.194], [0.0, 5.901, 5.194], [2.078, 7.249, 5.194], [-0.003, 4.549, 7.25], [-0.003, 10.45, 7.25], [2.074, 8.848, 7.278], [-2.081, 8.848, 7.278], [-0.006, 5.917, 9.298], [-0.006, 11.818, 9.298], [-2.083, 7.249, 9.352], [2.072, 7.249, 9.352], [-0.008, 10.467, 11.354], [-0.008, 4.566, 11.354], [-2.086, 8.814, 11.47], [2.07, 8.814, 11.47], [-0.008, 5.818, 13.544], [-0.008, 11.72, 13.544], [-2.086, 7.352, 13.795], [2.069, 7.352, 13.795], [-0.008, 8.812, 13.935], [-0.008, 2.911, 13.935], [-0.008, 10.382, 15.954], [-0.008, 4.481, 15.954], [-2.086, 6.014, 16.029], [2.07, 6.014, 16.029], [-2.086, 8.79, 16.123], [2.07, 8.79, 16.123], [-0.007, 11.72, 18.222], [-0.007, 5.819, 18.222], [-2.085, 7.37, 18.363], [2.071, 7.37, 18.363], [-0.007, 3.052, 18.222], [-0.007, 8.953, 18.222], [-2.084, 8.771, 20.59], [2.072, 8.771, 20.59], [-0.006, 10.322, 20.453], [-0.006, 4.421, 20.453], [2.072, 6.004, 20.594], [-2.084, 6.005, 20.594]]}}, {"contact_face": "(110)", "contact_strains_percent": [-3.2, -3.6], "area_angstrom2": 73.6, "formula": "Al18As39Au18Ga36In20", "electron_barrier_eV": 0.64, "hole_barrier_eV": 0.72, "interface_energy_J_per_m2": 0.62, "k_mesh": [4, 4, 1], "largest_force_eV_per_angstrom": 0.048, "relaxation_settled": true, "thickest_mixed_layer_angstrom": 0.0, "contact_atoms": 54, "contact_atoms_over_3.6_angstrom_from_the_semiconductors": 37, "structure_from_the_learned_potential": {"lattice_angstrom": [[4.156, 5.901, 0.0], [-8.311, 5.901, 0.0], [-1.917, 3.13, 40.783]], "species": ["Ga", "Ga", "Au", "Ga", "Ga", "Au", "Ga", "Ga", "Au", "Au", "Ga", "Ga", "Au", "Ga", "Au", "Ga", "Ga", "Ga", "As", "In", "As", "As", "In", "As", "Al", "Al", "As", "Al", "As", "As", "As", "As", "In", "In", "In", "Al", "Al", "Al", "As", "As", "As", "As", "As", "As", "In", "In", "In", "Al", "As", "Al", "As", "Al", "As", "As", "As", "As", "In", "In", "In", "Al", "As", "Al", "As", "Al", "As", "As", "As", "As", "In", "In", "In", "Al", "As", "Al", "As", "Al", "As", "As", "As", "As", "In", "In", "In", "Al", "Al", "As", "Al", "As", "As", "As", "As", "In", "As", "In", "In", "Ga", "Ga", "Au", "Ga", "Ga", "Au", "Ga", "Ga", "Au", "Au", "Au", "Ga", "Ga", "Ga", "Ga", "Au", "Ga", "Ga", "Au", "Au", "Au", "Ga", "Ga", "Ga", "Ga", "Ga", "Ga", "Au", "Au", "Au", "Ga", "Ga", "Ga", "Ga", "Ga", "Ga"], "cartesian_positions_angstrom": [[1.575, 2.845, -18.081], [-3.907, 9.698, -18.109], [-1.82, 8.185, -18.218], [-5.301, 4.816, -17.947], [-1.261, 1.918, -18.004], [-0.501, 4.354, -17.918], [0.339, 6.803, -17.943], [-2.631, 5.724, -17.859], [-7.45, 6.276, -17.798], [-5.3, 9.333, -16.022], [-0.459, 8.739, -16.001], [-3.126, 7.776, -15.94], [-4.079, 5.392, -15.734], [0.84, 4.954, -15.786], [1.704, 7.452, -15.698], [-6.19, 6.931, -15.594], [3.756, 6.007, -15.376], [-2.096, 2.882, -13.564], [-0.126, 4.42, -13.508], [-2.012, 8.832, -13.564], [-3.999, 4.468, -13.354], [-4.128, 10.445, -13.382], [-6.286, 8.809, -13.394], [2.072, 7.304, -11.554], [0.015, 5.893, -11.492], [-4.107, 5.881, -11.361], [-2.06, 7.245, -11.466], [-4.191, 11.835, -11.353], [-6.212, 7.182, -11.374], [0.006, 4.564, -9.386], [-4.156, 10.452, -9.317], [-4.136, 4.544, -9.3], [-2.067, 2.936, -9.4], [-2.064, 8.858, -9.376], [-6.236, 8.859, -9.335], [0.002, 5.896, -7.283], [-4.158, 11.807, -7.251], [-4.146, 5.91, -7.248], [2.08, 7.253, -7.296], [-2.07, 7.255, -7.289], [-6.232, 7.244, -7.269], [-4.156, 4.554, -5.194], [-4.156, 10.455, -5.194], [0.0, 4.554, -5.194], [-2.078, 8.852, -5.194], [2.078, 2.951, -5.194], [-2.078, 2.951, -5.194], [-4.156, 5.901, -3.117], [-2.078, 7.249, -3.117], [4.156, 5.901, -3.117], [-6.233, 7.249, -3.117], [0.0, 5.901, -3.117], [2.078, 7.249, -3.117], [-4.156, 4.554, -1.039], [-4.156, 10.455, -1.039], [0.0, 4.554, -1.039], [-2.078, 8.852, -1.039], [2.078, 2.951, -1.039], [-2.078, 2.951, -1.039], [-4.156, 5.901, 1.039], [-2.078, 7.249, 1.039], [4.156, 5.901, 1.039], [-6.233, 7.249, 1.039], [0.0, 5.901, 1.039], [2.078, 7.249, 1.039], [-4.156, 4.554, 3.117], [-4.156, 10.455, 3.117], [0.0, 4.554, 3.117], [-2.078, 8.852, 3.117], [-6.233, 8.852, 3.117], [-2.078, 2.951, 3.117], [-4.156, 5.901, 5.194], [-2.078, 7.249, 5.194], [4.156, 5.901, 5.194], [-6.233, 7.249, 5.194], [0.0, 5.901, 5.194], [2.078, 7.249, 5.194], [0.019, 4.515, 7.233], [-4.158, 10.466, 7.265], [-4.176, 4.553, 7.305], [-2.095, 8.856, 7.259], [-2.093, 2.96, 7.275], [-6.208, 8.828, 7.294], [0.022, 5.87, 9.27], [-4.148, 11.854, 9.302], [-2.084, 7.145, 9.271], [-4.2, 5.869, 9.413], [2.066, 7.258, 9.373], [-6.227, 7.279, 9.438], [-0.011, 4.581, 11.36], [-4.084, 10.452, 11.286], [-2.117, 8.672, 11.344], [-4.201, 4.537, 11.549], [-6.204, 8.895, 11.533], [-2.119, 2.888, 11.511], [-0.227, 6.088, 13.386], [2.274, 6.875, 13.677], [-3.879, 11.353, 13.687], [-3.008, 5.139, 13.855], [-1.616, 10.104, 13.858], [-2.269, 7.58, 13.839], [-4.57, 8.777, 13.975], [1.117, 1.982, 13.964], [-1.055, 3.435, 14.092], [0.992, 6.41, 15.954], [-4.438, 4.568, 16.032], [-6.67, 5.937, 15.945], [3.14, 4.967, 15.942], [-3.648, 7.028, 16.082], [0.333, 3.946, 16.166], [-5.862, 8.362, 16.23], [-1.064, 7.969, 16.158], [-2.425, 2.962, 16.215], [-3.826, 11.362, 18.151], [-1.058, 3.483, 18.388], [-2.39, 7.474, 18.391], [-1.647, 9.955, 18.257], [1.083, 2.036, 18.408], [-0.284, 5.97, 18.272], [-3.149, 5.01, 18.303], [-4.548, 8.882, 18.402], [2.35, 6.898, 18.283], [1.042, 6.44, 20.526], [-4.466, 4.499, 20.52], [-5.887, 8.428, 20.651], [3.186, 4.978, 20.427], [-2.345, 3.035, 20.667], [-3.737, 6.994, 20.623], [-6.601, 5.94, 20.391], [0.274, 3.962, 20.628], [-1.066, 7.944, 20.59]]}, "structure_relaxed_in_r2scan": {"lattice_angstrom": [[4.156, 5.901, 0.0], [-8.311, 5.901, 0.0], [-1.934, 3.064, 40.817]], "species": ["Ga", "Ga", "Au", "Ga", "Ga", "Au", "Ga", "Ga", "Au", "Au", "Ga", "Ga", "Au", "Ga", "Au", "Ga", "Ga", "Ga", "As", "In", "As", "As", "In", "As", "Al", "Al", "As", "Al", "As", "As", "As", "As", "In", "In", "In", "Al", "Al", "Al", "As", "As", "As", "As", "As", "As", "In", "In", "In", "Al", "As", "Al", "As", "Al", "As", "As", "As", "As", "In", "In", "In", "Al", "As", "Al", "As", "Al", "As", "As", "As", "As", "In", "In", "In", "Al", "As", "Al", "As", "Al", "As", "As", "As", "As", "In", "In", "In", "Al", "Al", "As", "Al", "As", "As", "As", "As", "In", "As", "In", "In", "Ga", "Ga", "Au", "Ga", "Ga", "Au", "Ga", "Ga", "Au", "Au", "Au", "Ga", "Ga", "Ga", "Ga", "Au", "Ga", "Ga", "Au", "Au", "Au", "Ga", "Ga", "Ga", "Ga", "Ga", "Ga", "Au", "Au", "Au", "Ga", "Ga", "Ga", "Ga", "Ga", "Ga"], "cartesian_positions_angstrom": [[1.547, 2.882, -18.116], [-3.922, 9.729, -18.127], [-1.801, 8.245, -18.261], [-5.286, 4.88, -17.908], [-1.279, 1.933, -18.005], [-0.542, 4.364, -17.905], [0.345, 6.797, -17.931], [-2.622, 5.773, -17.788], [-7.458, 6.31, -17.834], [-5.337, 9.312, -16.043], [-0.453, 8.742, -16.002], [-3.143, 7.818, -15.988], [-4.047, 5.403, -15.653], [0.823, 4.966, -15.78], [1.683, 7.427, -15.686], [-6.186, 6.897, -15.614], [3.732, 5.96, -15.435], [-2.081, 2.854, -13.58], [-0.121, 4.412, -13.502], [-2.01, 8.804, -13.579], [-3.997, 4.424, -13.302], [-4.12, 10.434, -13.386], [-6.276, 8.817, -13.384], [2.074, 7.295, -11.55], [0.018, 5.88, -11.488], [-4.108, 5.869, -11.345], [-2.06, 7.233, -11.464], [-4.191, 11.828, -11.351], [-6.209, 7.175, -11.371], [0.002, 4.56, -9.377], [-4.151, 10.445, -9.317], [-4.136, 4.54, -9.286], [-2.069, 2.933, -9.41], [-2.06, 8.85, -9.389], [-6.237, 8.859, -9.343], [0.003, 5.9, -7.285], [-4.158, 11.807, -7.259], [-4.148, 5.912, -7.25], [2.082, 7.259, -7.294], [-2.072, 7.26, -7.286], [-6.234, 7.252, -7.268], [-4.156, 4.554, -5.194], [-4.156, 10.455, -5.194], [0.0, 4.554, -5.194], [-2.078, 8.852, -5.194], [2.078, 2.951, -5.194], [-2.078, 2.951, -5.194], [-4.156, 5.901, -3.117], [-2.078, 7.249, -3.117], [4.156, 5.901, -3.117], [-6.233, 7.249, -3.117], [0.0, 5.901, -3.117], [2.078, 7.249, -3.117], [-4.156, 4.554, -1.039], [-4.156, 10.455, -1.039], [0.0, 4.554, -1.039], [-2.078, 8.852, -1.039], [2.078, 2.951, -1.039], [-2.078, 2.951, -1.039], [-4.156, 5.901, 1.039], [-2.078, 7.249, 1.039], [4.156, 5.901, 1.039], [-6.233, 7.249, 1.039], [0.0, 5.901, 1.039], [2.078, 7.249, 1.039], [-4.156, 4.554, 3.117], [-4.156, 10.455, 3.117], [0.0, 4.554, 3.117], [-2.078, 8.852, 3.117], [-6.233, 8.852, 3.117], [-2.078, 2.951, 3.117], [-4.156, 5.901, 5.194], [-2.078, 7.249, 5.194], [4.156, 5.901, 5.194], [-6.233, 7.249, 5.194], [0.0, 5.901, 5.194], [2.078, 7.249, 5.194], [0.025, 4.513, 7.22], [-4.156, 10.46, 7.247], [-4.17, 4.559, 7.295], [-2.086, 8.858, 7.263], [-2.09, 2.962, 7.275], [-6.205, 8.822, 7.304], [0.036, 5.88, 9.25], [-4.147, 11.84, 9.289], [-2.066, 7.15, 9.261], [-4.184, 5.878, 9.408], [2.081, 7.263, 9.355], [-6.227, 7.269, 9.43], [0.017, 4.594, 11.335], [-4.072, 10.431, 11.262], [-2.076, 8.678, 11.343], [-4.182, 4.558, 11.542], [-6.191, 8.877, 11.545], [-2.095, 2.902, 11.503], [-0.265, 6.024, 13.435], [2.293, 6.906, 13.673], [-3.875, 11.35, 13.667], [-3.022, 5.146, 13.875], [-1.62, 10.095, 13.863], [-2.286, 7.588, 13.841], [-4.574, 8.766, 13.998], [1.112, 1.979, 13.988], [-1.038, 3.464, 14.122], [0.985, 6.428, 15.905], [-4.445, 4.569, 16.044], [-6.666, 5.934, 15.906], [3.138, 4.972, 15.934], [-3.649, 7.027, 16.081], [0.351, 3.963, 16.218], [-5.871, 8.363, 16.28], [-1.079, 7.969, 16.195], [-2.442, 2.975, 16.219], [-3.83, 11.424, 18.131], [-1.056, 3.467, 18.405], [-2.397, 7.451, 18.451], [-1.697, 9.946, 18.212], [1.102, 2.06, 18.472], [-0.293, 5.963, 18.254], [-3.146, 4.99, 18.314], [-4.51, 8.912, 18.406], [2.317, 6.898, 18.264], [1.026, 6.417, 20.53], [-4.517, 4.454, 20.486], [-5.854, 8.455, 20.729], [3.177, 4.988, 20.42], [-2.371, 3.019, 20.665], [-3.772, 6.946, 20.658], [-6.592, 5.969, 20.415], [0.272, 3.947, 20.652], [-1.087, 7.896, 20.672]]}}, {"contact_face": "(100)", "contact_strains_percent": [2.2, -3.2], "area_angstrom2": 73.6, "formula": "Al18As39Au16Ga37In20", "electron_barrier_eV": 0.72, "hole_barrier_eV": 0.64, "interface_energy_J_per_m2": 0.93, "k_mesh": [4, 2, 1], "largest_force_eV_per_angstrom": 0.08, "relaxation_settled": true, "thickest_mixed_layer_angstrom": 0.2, "contact_atoms": 53, "contact_atoms_over_3.6_angstrom_from_the_semiconductors": 39, "structure_from_the_learned_potential": {"lattice_angstrom": [[0.0, 5.901, 0.0], [-12.467, 0.0, 0.0], [-2.456, -3.753, 41.051]], "species": ["Ga", "Ga", "Ga", "Ga", "Ga", "Ga", "Ga", "Ga", "Au", "Au", "Au", "Au", "Ga", "Ga", "Ga", "Ga", "Ga", "Ga", "In", "As", "Ga", "As", "In", "As", "As", "As", "Al", "Al", "Al", "As", "As", "As", "As", "In", "In", "In", "Al", "Al", "Al", "As", "As", "As", "As", "As", "As", "In", "In", "In", "Al", "As", "Al", "As", "Al", "As", "As", "As", "As", "In", "In", "In", "Al", "As", "Al", "As", "Al", "As", "As", "As", "As", "In", "In", "In", "Al", "As", "Al", "As", "Al", "As", "As", "As", "As", "In", "In", "In", "Al", "Al", "Al", "As", "As", "As", "As", "As", "As", "In", "In", "In", "Ga", "Ga", "Ga", "Au", "Au", "Au", "Ga", "Ga", "Ga", "Au", "Ga", "Ga", "Ga", "Ga", "Au", "Au", "Au", "Au", "Ga", "Ga", "Ga", "Ga", "Ga", "Ga", "Ga", "Ga", "Ga", "Ga", "Ga", "Ga", "Au", "Au", "Au", "Au"], "cartesian_positions_angstrom": [[-7.673, 5.155, -18.86], [-1.386, 2.092, -18.522], [-7.671, 2.256, -18.836], [-4.64, 5.146, -18.559], [-10.526, 2.163, -18.704], [-1.33, 5.142, -18.297], [-10.541, 5.078, -18.574], [-4.644, 2.218, -18.507], [-12.104, 3.55, -17.215], [-6.277, 3.693, -17.167], [-3.111, 0.7, -17.065], [-9.001, 0.758, -17.134], [-1.079, 1.79, -15.836], [-6.877, 1.709, -15.737], [-4.981, 5.598, -15.621], [-12.163, 5.485, -15.582], [-10.777, 1.859, -15.653], [-7.714, 5.149, -15.578], [-2.022, 2.938, -13.643], [-4.196, 4.469, -13.526], [-10.418, 2.966, -13.462], [-8.386, 4.383, -13.35], [-6.247, 2.818, -13.392], [-12.341, 4.503, -13.331], [-10.372, 1.445, -11.506], [-2.094, 1.349, -11.513], [-4.125, 5.828, -11.438], [-8.354, 5.906, -11.399], [-12.439, 5.975, -11.39], [-6.216, 1.227, -11.353], [-0.001, 4.577, -9.345], [-4.137, 4.525, -9.344], [-8.316, 4.555, -9.33], [-2.061, 2.93, -9.396], [-10.395, 2.969, -9.361], [-6.234, 2.947, -9.347], [-4.147, 5.897, -7.274], [-0.004, 5.901, -7.261], [-8.314, 5.908, -7.261], [-10.394, 1.351, -7.285], [-2.073, 1.353, -7.288], [-6.229, 1.342, -7.269], [-8.311, 4.554, -5.194], [-4.156, 4.554, -5.194], [0.0, 4.554, -5.194], [-10.389, 2.951, -5.194], [-6.233, 2.951, -5.194], [-2.078, 2.951, -5.194], [-8.311, 0.0, -3.117], [-10.389, 1.348, -3.117], [-4.156, 0.0, -3.117], [-6.233, 1.348, -3.117], [0.0, 0.0, -3.117], [-2.078, 1.348, -3.117], [-8.311, 4.554, -1.039], [-4.156, 4.554, -1.039], [0.0, 4.554, -1.039], [-10.389, 2.951, -1.039], [-6.233, 2.951, -1.039], [-2.078, 2.951, -1.039], [-8.311, 0.0, 1.039], [-10.389, 1.348, 1.039], [-4.156, 0.0, 1.039], [-6.233, 1.348, 1.039], [0.0, 0.0, 1.039], [-2.078, 1.348, 1.039], [-8.311, 4.554, 3.117], [-4.156, 4.554, 3.117], [0.0, 4.554, 3.117], [-10.389, 2.951, 3.117], [-6.233, 2.951, 3.117], [-2.078, 2.951, 3.117], [-8.311, 0.0, 5.194], [-10.389, 1.348, 5.194], [-4.156, 0.0, 5.194], [-6.233, 1.348, 5.194], [0.0, 0.0, 5.194], [-2.078, 1.348, 5.194], [-4.163, 4.528, 7.233], [-12.457, 4.536, 7.248], [-8.318, 4.552, 7.279], [-2.075, 2.945, 7.289], [-6.25, 2.935, 7.296], [-10.382, 2.929, 7.301], [-4.154, 5.891, 9.267], [-12.471, 5.89, 9.295], [-8.317, 5.897, 9.35], [-2.079, 1.327, 9.376], [-6.234, 1.331, 9.398], [-10.398, 1.345, 9.422], [-4.118, 4.487, 11.266], [-0.065, 4.516, 11.328], [-8.293, 4.533, 11.425], [-2.087, 2.818, 11.55], [-6.19, 2.88, 11.539], [-10.437, 2.925, 11.553], [-0.167, 5.865, 13.388], [-8.299, 5.741, 13.625], [-4.019, 5.859, 13.302], [-6.07, 1.502, 13.884], [-2.154, 1.617, 13.987], [-10.47, 1.376, 13.814], [-8.313, 2.762, 13.915], [-4.328, 3.39, 14.555], [-12.348, 2.95, 14.557], [-1.996, 4.482, 15.025], [-8.26, 4.22, 15.98], [-5.981, 5.358, 15.515], [-12.142, 5.343, 16.115], [-4.256, 1.498, 16.404], [-1.788, 0.806, 16.811], [-10.602, 3.255, 16.854], [-8.152, 0.107, 17.87], [-5.153, 3.044, 18.242], [-6.957, 2.04, 16.551], [-10.002, 0.77, 16.262], [-3.808, 4.889, 16.993], [-0.627, 2.969, 17.354], [-1.102, 1.13, 19.316], [-10.078, 1.584, 19.083], [-9.893, 4.429, 19.12], [-6.87, 4.471, 19.502], [-6.776, 1.48, 19.561], [-3.793, 1.302, 19.567], [-3.568, 4.527, 19.642], [-0.886, 4.323, 19.441], [-2.216, 2.749, 21.096], [-11.586, -0.035, 20.538], [-8.521, 2.917, 20.826], [-5.365, -0.06, 21.196]]}, "structure_relaxed_in_r2scan": {"lattice_angstrom": [[0.0, 5.901, 0.0], [-12.467, 0.0, 0.0], [-2.453, -3.714, 40.991]], "species": ["Ga", "Ga", "Ga", "Ga", "Ga", "Ga", "Ga", "Ga", "Au", "Au", "Au", "Au", "Ga", "Ga", "Ga", "Ga", "Ga", "Ga", "In", "As", "Ga", "As", "In", "As", "As", "As", "Al", "Al", "Al", "As", "As", "As", "As", "In", "In", "In", "Al", "Al", "Al", "As", "As", "As", "As", "As", "As", "In", "In", "In", "Al", "As", "Al", "As", "Al", "As", "As", "As", "As", "In", "In", "In", "Al", "As", "Al", "As", "Al", "As", "As", "As", "As", "In", "In", "In", "Al", "As", "Al", "As", "Al", "As", "As", "As", "As", "In", "In", "In", "Al", "Al", "Al", "As", "As", "As", "As", "As", "As", "In", "In", "In", "Ga", "Ga", "Ga", "Au", "Au", "Au", "Ga", "Ga", "Ga", "Au", "Ga", "Ga", "Ga", "Ga", "Au", "Au", "Au", "Au", "Ga", "Ga", "Ga", "Ga", "Ga", "Ga", "Ga", "Ga", "Ga", "Ga", "Ga", "Ga", "Au", "Au", "Au", "Au"], "cartesian_positions_angstrom": [[-7.742, 5.136, -18.851], [-1.345, 2.108, -18.495], [-7.684, 2.247, -18.823], [-4.641, 5.172, -18.503], [-10.555, 2.185, -18.712], [-1.345, 5.2, -18.252], [-10.545, 5.106, -18.578], [-4.682, 2.217, -18.48], [-12.103, 3.608, -17.193], [-6.317, 3.704, -17.13], [-3.121, 0.755, -16.998], [-9.022, 0.787, -17.135], [-1.041, 1.804, -15.862], [-6.831, 1.665, -15.769], [-5.002, 5.586, -15.616], [-12.221, 5.489, -15.544], [-10.794, 1.886, -15.687], [-7.771, 5.161, -15.598], [-1.997, 2.905, -13.652], [-4.148, 4.477, -13.541], [-10.418, 2.928, -13.492], [-8.385, 4.363, -13.372], [-6.209, 2.845, -13.423], [-12.328, 4.488, -13.309], [-10.365, 1.437, -11.514], [-2.082, 1.346, -11.506], [-4.117, 5.829, -11.44], [-8.343, 5.893, -11.416], [-12.43, 5.961, -11.377], [-6.208, 1.233, -11.387], [0.006, 4.568, -9.329], [-4.137, 4.52, -9.348], [-8.31, 4.551, -9.337], [-2.057, 2.932, -9.398], [-10.387, 2.962, -9.373], [-6.231, 2.94, -9.364], [-4.145, 5.897, -7.28], [0.002, 5.904, -7.261], [-8.311, 5.906, -7.268], [-10.388, 1.356, -7.285], [-2.072, 1.355, -7.287], [-6.227, 1.346, -7.274], [-8.311, 4.554, -5.194], [-4.156, 4.554, -5.194], [0.0, 4.554, -5.194], [-10.389, 2.951, -5.194], [-6.233, 2.951, -5.194], [-2.078, 2.951, -5.194], [-8.311, 0.0, -3.117], [-10.389, 1.348, -3.117], [-4.156, 0.0, -3.117], [-6.233, 1.348, -3.117], [0.0, 0.0, -3.117], [-2.078, 1.348, -3.117], [-8.311, 4.554, -1.039], [-4.156, 4.554, -1.039], [0.0, 4.554, -1.039], [-10.389, 2.951, -1.039], [-6.233, 2.951, -1.039], [-2.078, 2.951, -1.039], [-8.311, 0.0, 1.039], [-10.389, 1.348, 1.039], [-4.156, 0.0, 1.039], [-6.233, 1.348, 1.039], [0.0, 0.0, 1.039], [-2.078, 1.348, 1.039], [-8.311, 4.554, 3.117], [-4.156, 4.554, 3.117], [0.0, 4.554, 3.117], [-10.389, 2.951, 3.117], [-6.233, 2.951, 3.117], [-2.078, 2.951, 3.117], [-8.311, 0.0, 5.194], [-10.389, 1.348, 5.194], [-4.156, 0.0, 5.194], [-6.233, 1.348, 5.194], [0.0, 0.0, 5.194], [-2.078, 1.348, 5.194], [-4.161, 4.534, 7.234], [-12.456, 4.539, 7.249], [-8.316, 4.556, 7.275], [-2.073, 2.947, 7.295], [-6.245, 2.941, 7.3], [-10.381, 2.932, 7.3], [-4.154, 5.899, 9.277], [-12.466, 5.893, 9.306], [-8.312, 5.921, 9.345], [-2.072, 1.331, 9.374], [-6.23, 1.353, 9.401], [-10.396, 1.367, 9.418], [-4.119, 4.476, 11.269], [-0.054, 4.544, 11.369], [-8.284, 4.581, 11.429], [-2.073, 2.83, 11.56], [-6.203, 2.888, 11.57], [-10.405, 2.956, 11.56], [-0.149, 5.905, 13.428], [-8.254, 5.748, 13.649], [-4.022, 5.81, 13.323], [-6.053, 1.465, 13.9], [-2.198, 1.598, 13.992], [-10.433, 1.366, 13.765], [-8.287, 2.718, 13.947], [-4.318, 3.368, 14.657], [-12.351, 2.824, 14.659], [-1.925, 4.493, 14.96], [-8.286, 4.233, 15.949], [-5.961, 5.287, 15.467], [-12.153, 5.336, 16.192], [-4.308, 1.431, 16.332], [-1.81, 0.783, 16.836], [-10.581, 3.138, 16.847], [-8.141, 0.059, 17.878], [-5.188, 3.027, 18.218], [-7.014, 2.022, 16.526], [-9.967, 0.653, 16.193], [-3.776, 4.858, 16.963], [-0.664, 2.999, 17.293], [-1.119, 1.149, 19.336], [-10.031, 1.58, 19.073], [-9.915, 4.38, 19.094], [-6.842, 4.475, 19.564], [-6.781, 1.47, 19.557], [-3.795, 1.285, 19.522], [-3.648, 4.597, 19.619], [-0.961, 4.373, 19.354], [-2.258, 2.804, 21.021], [-11.58, -0.034, 20.464], [-8.523, 2.915, 20.809], [-5.382, -0.01, 21.247]]}}], "notes_on_the_results": {"notes": ["the search could add or remove atoms at the chemical potentials given, as if from a reservoir, and the interface energy includes what that gained; had the two crystals been their only source, with pure elements left over or the alloy's proportions shifted, the same cells would give 0.74 J/m², or less if those elements reacted in turn"]}, "run_times": ["structure search with the learned potential PET-MAD, 3 runs (88 to 131 atoms): 362 to 518 s each on 16 vCPUs (AMD EPYC, Intel Xeon).", "r²SCAN relaxation in our DFT code, 3 runs (88 to 131 atoms): 68 to 206 s each on 16 vCPUs (AMD EPYC, Intel Xeon).", "r²SCAN single point in our DFT code (88 atoms): 249 s on 16 vCPUs (AMD EPYC).", "r²SCAN single point in our DFT code, 2 runs (130 to 131 atoms): 129 to 239 s each on 16 vCPUs (AMD EPYC)."]}